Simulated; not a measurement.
{"formula": "Ir", "space_group": "Fm-3m", "property": "sound speeds, the Debye temperature, and rough estimates of the thermal conductivity", "method": {"name": "Christoffel's equation for sound, starting from the crystal as relaxed in r²SCAN+rVV10", "program": "dft", "run_in": "r²SCAN+rVV10", "by_quantity": ["Debye temperature, longitudinal speed of sound, transverse speed of sound: r²SCAN+rVV10, from the elastic constants"], "in_general": "The elastic constants, from strained cells in the ground state's own method, give the speeds and the Debye temperature. Cahill's model gives the conductivity of a glass, and Slack's formula a rough one for the crystal, with no scattering calculated and the anharmonicity guessed from Poisson's ratio. In our test on 51 measured crystals, with r²SCAN's elastic constants, Slack's was typically off by a factor of 2.6, either way. The ground state's own program gives the stresses. Our own scripts fit the elastic constants to them, and apply the published formulas."}, "structure": {"cell": {"a": 3.833}, "sites": [["Ir", "4a", 0, 0, 0]], "relaxed_in": "r²SCAN+rVV10", "starting_structure": "a measured one from the Crystallography Open Database"}, "values": {"longitudinal_sound_speed_of_a_polycrystal_in_km/s": 5.64, "shear_sound_speed_of_a_polycrystal_in_km/s": 3.3, "Debye_mean_of_the_sound_speeds_in_km/s": 3.65, "highest_sound_speed_in_any_direction_in_km/s": 5.85, "lowest_sound_speed_in_any_direction_in_km/s": 2.95, "acoustic_impedance_of_a_polycrystal_in_MRayl": 127.9, "Debye_temperature_from_the_elastic_constants_in_K": 450, "least_lattice_thermal_conductivity_at_300_K_by_Cahill's_model_in_W/(m_K)": 1.02, "lattice_thermal_conductivity_at_300_K_by_Slack's_formula_in_W/(m_K)": null}, "notes_on_the_results": {"notes": ["Sound, from the elastic constants by the DFT code's r²SCAN+rVV10: in a polycrystal 5.64 km/s lengthwise and 3.30 in shear, from a bulk modulus of 392 GPa, a shear modulus of 247 GPa and a density of 22.67 g/cm³. Its acoustic impedance is 127.9 MRayl.", "The three waves' speeds in km/s are 5.37, 3.56 and 3.56 along a. Over all directions they range from 2.95 to 5.85.", "Debye temperature: 450 K, from a mean speed of 3.65 km/s, which is over the single crystal's directions and weights the slowest waves most.", "Cahill's model gives 1.02 W/(m K) at 300 K for the conductivity that its lattice would have as a glass, which is roughly the least that it could have.", "In r²SCAN+rVV10 it is a metal, whose electrons carry and scatter heat, so Slack's estimate is left out."]}, "run_times": {"this_calculation": ["r²SCAN+rVV10 relaxation in a fixed cell for the elastic constants, 2 runs (1 atom, 30×30×30 k-mesh, 1 step): 7 to 8 s each on 16 vCPUs (AMD EPYC)."]}}